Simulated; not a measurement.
{"formula": "Pd2Zn", "space_group": "P2/m", "property": "Bader charges", "method": {"name": "r²SCAN, with Bader's analysis of the density", "program": "our DFT code", "known_error": "In our tests on over 100 crystals, our DFT code's and VASP's mean charges of an element differed by 0.01 e in the median, and by about 0.3 e at most, in perchlorates, where our DFT code's match a calculation with all the electrons."}, "notes": ["Sites are numbered by element in the order of the structure's list, and are given only where an element's atoms differ by 0.05 e or more.", "A Bader charge is not an oxidation state: in a salt it's usually smaller, and in an alloy it also counts how the atoms share the space.", "Our own script averages the atoms' charges, and gives any maximum of the density on a bond between two like atoms of a non-metal or metalloid to those atoms.", "Electrons between the atoms, as in an electride, count as an atom's unless the density has a maximum there."], "caution": "The crystal's structure or ground state is in some doubt; see the notes after the results.", "structure": {"cell": {"a": 4.539, "b": 2.867, "c": 6.667, "beta": 98.83}, "sites": [["Pd", "1a", 0, 0, 0], ["Pd", "1e", 0.5, 0.5, 0], ["Pd", "2m", 0.2845, 0, 0.6456], ["Zn", "2n", 0.2068, 0.5, 0.3184]], "relaxed_in": "r²SCAN", "starting_structure": "a calculated one from the Open Quantum Materials Database"}, "values": {"mean_charges_e": {"Pd": -0.26, "Zn": 0.52}, "charges_of_unlike_sites_e": {"Pd1": -0.25, "Pd2": -0.15, "Pd3": -0.32}, "mean_basin_volumes_Å3": {"Pd": 15.9, "Zn": 11.1}}, "ground_state": {"method": "r²SCAN", "program": "our DFT code", "energy_above_hull_meV_per_atom": 27, "magnetic_order": "none"}, "notes_on_the_results": {"notes": ["The remaining notes are on the crystal's structure and ground state.", "The crystal lies 27 meV per atom above another structure of this formula, one from the Materials Project in space group Pnma."]}, "run_times": {"this_property": ["Our DFT code, r²SCAN single point with Bader charges (6 atoms, 1,056 k-points): 85 s on 4 vCPUs (Intel Xeon)."]}}